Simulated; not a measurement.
{"series": "A molecule breaks one of a surface atom's bonds (the etchant: F₂; the proton's relay: none; the atom's end groups: F₂; the atom's bonds to the solid: 2; the earlier steps: 1 × F₂; the kind of bond: one to the solid)", "what_changes": "the surface and its site, and where an atom has unlike bonds the one that breaks", "about": "These values are gathered from the members' own records, and the series may have further members that aren't given here. A pair of members is compared in the methods that have both. The methods disagree on it if two put it in opposite orders, each by more than any stated margin, and it's otherwise too close to tell if one is within that margin. Signs are counted likewise. A percentage is null where the mean size is within the margin. Agreement between methods doesn't show that they're right.", "quantities": [{"quantity": "the reaction energy, in eV", "methods_and_checks": ["Plane-wave PAW DFT on slabs in the DFT code, with no zero-point terms. A learned potential proposed the structures, r²SCAN+rVV10 converged them, and any other method is a single point on those. Where 17 saddles from the same search were set against experiments, mostly for small molecules on silicon and metals, r²SCAN+rVV10's energy from the gas was off by 0.38 eV on average (70% of their mean size), and too low in 16. Against seven measured activation energies of eliminations from silanes, halodisilanes and germanes in the gas, r²SCAN+rVV10 with zero-point terms was off by 0.18 eV on average (8%), and missed our mark on the changes between like reactions (0.28 eV off, or about 100% of their mean size). On those molecules ωB97M-V (7%) and CCSD(T) (5%) met our marks. The highest step of one atom's removal didn't predict the measured activation energies of eight whole etches of Si and SiO₂, and missed our mark. Three of those, all by halogens or their atoms, had a stage for which no path to a stable product was found, and the other five were off by 0.8 eV on average (about 80%). RPBE has no dispersion term, so can put a state that dispersion binds, as it does a large adsorbed molecule, far too high. The methods' agreement is therefore also counted without it."], "members": [{"member": "Si(100)-(2×1), with one F on each dimer atom; site 1; (*Si)₂SiF₂; bond to *Si (a back bond)", "note": "Its own record lists a doubt. A search for the etchant's first reaction there has a record of its own. It's to the lowest product found. The first search's product gives -7.54 eV in r²SCAN+rVV10.", "r²SCAN+rVV10": -7.9, "HSE06-D3(BJ)": -7.57, "rev-vdW-DF2": -7.42, "RPBE": -6.73, "ωB97M-V": -8.0}, {"member": "Si(111), with one F on each top Si atom; site 1; (*Si)₂SiF₂; bond to *Si (a back bond)", "note": "Its own record lists a doubt. A search for the etchant's first reaction there has a record of its own. In the surface before the step F74 lies 1.7 Å under Si46, where it may not get directly from the gas. It's to the lowest product found. In the lowest product F76 lies 2.4 Å under Si46, where it may not get directly from the gas.", "r²SCAN+rVV10": -7.6, "HSE06-D3(BJ)": -7.23, "rev-vdW-DF2": -7.11, "RPBE": -6.45, "ωB97M-V": -7.64}, {"member": "Si₀.₅Ge₀.₅(100)-(2×1), with one F on each dimer atom; site 1; (*Ge)₂GeF₂; bond to *Ge (a back bond)", "note": "Its own record lists a doubt. A search for the etchant's first reaction there has a record of its own. It's to the lowest product found. The first search's product gives -6.10 eV in r²SCAN+rVV10. In the lowest product one of the etchant's atoms bridges two others.", "r²SCAN+rVV10": -6.23, "HSE06-D3(BJ)": -5.89, "rev-vdW-DF2": -5.81, "RPBE": -5.2, "ωB97M-V": -6.24}, {"member": "Si₀.₅Ge₀.₅(100)-(2×1), with one F on each dimer atom; site 2; (*Ge)(*Si)SiF₂; bond to *Ge (a back bond)", "note": "Its own record lists a doubt. A search for the etchant's first reaction there has a record of its own. It's to the lowest product found. The first search's product gives -7.09 eV in r²SCAN+rVV10.", "r²SCAN+rVV10": -7.22, "HSE06-D3(BJ)": -6.87, "rev-vdW-DF2": -6.75, "RPBE": -6.08, "ωB97M-V": -7.27}, {"member": "Si₀.₅Ge₀.₅(100)-(2×1), with one F on each dimer atom; site 3; (*Si)₂GeF₂; bond to *Si (a back bond)", "note": "Its own record lists a doubt. A search for the etchant's first reaction there has a record of its own. It's to the lowest product found. The first search's product gives -6.64 eV in r²SCAN+rVV10.", "r²SCAN+rVV10": -6.91, "HSE06-D3(BJ)": -6.6, "rev-vdW-DF2": -6.48, "RPBE": -5.86, "ωB97M-V": -6.98}, {"member": "Si₀.₅Ge₀.₅(100)-(2×1), with one F on each dimer atom; site 4; (*Ge)₂SiF₂; bond to *Ge (a back bond)", "note": "Its own record lists a doubt. A search for the etchant's first reaction there has a record of its own. It's to the lowest product found. The first search's product gives -7.06 eV in r²SCAN+rVV10.", "r²SCAN+rVV10": -7.24, "HSE06-D3(BJ)": -6.89, "rev-vdW-DF2": -6.79, "RPBE": -6.13, "ωB97M-V": -7.28}, {"member": "diamond(100)-(2×1), with one F on each dimer atom; site 1; (*C)₂CF₂; bond to *C (a back bond)", "note": "Other bonds changed too, so its value isn't this step's. A search for the etchant's first reaction there has a record of its own. Earlier steps pressed their atoms into a tight place, and the value includes the relief of any strain there."}], "agreement": {"margin": 0.03, "all methods but RPBE": {"on_each_member's_sign": {"agree": 6, "disagree": 0}, "on_each_pair's_order": {"agree": 14, "disagree": 0, "too_close_to_tell": 1}}, "all methods": {"on_each_member's_sign": {"agree": 6, "disagree": 0}, "on_each_pair's_order": {"agree": 14, "disagree": 0, "too_close_to_tell": 1}}, "HSE06-D3(BJ) against r²SCAN+rVV10": {"on_each_member's_sign": {"agree": 6, "disagree": 0}, "on_each_pair's_order": {"agree": 14, "disagree": 0, "too_close_to_tell": 1}, "mean_difference": 0.342, "mean_absolute_difference_as_percent_of_the_mean_size": 4.8, "mean_absolute_difference_in_changes_between_members_as_percent_of_their_mean_size": 3.5}, "rev-vdW-DF2 against r²SCAN+rVV10": {"on_each_member's_sign": {"agree": 6, "disagree": 0}, "on_each_pair's_order": {"agree": 14, "disagree": 0, "too_close_to_tell": 1}, "mean_difference": 0.457, "mean_absolute_difference_as_percent_of_the_mean_size": 6.4, "mean_absolute_difference_in_changes_between_members_as_percent_of_their_mean_size": 5.0}, "ωB97M-V against r²SCAN+rVV10": {"on_each_member's_sign": {"agree": 6, "disagree": 0}, "on_each_pair's_order": {"agree": 14, "disagree": 0, "too_close_to_tell": 1}, "mean_difference": -0.0517, "mean_absolute_difference_as_percent_of_the_mean_size": 0.7, "mean_absolute_difference_in_changes_between_members_as_percent_of_their_mean_size": 5.3}, "RPBE against r²SCAN+rVV10": {"on_each_member's_sign": {"agree": 6, "disagree": 0}, "on_each_pair's_order": {"agree": 14, "disagree": 0, "too_close_to_tell": 1}, "mean_difference": 1.11, "mean_absolute_difference_as_percent_of_the_mean_size": 15.4, "mean_absolute_difference_in_changes_between_members_as_percent_of_their_mean_size": 9.9}}}, {"quantity": "the adsorption energy, in eV", "methods_and_checks": ["Plane-wave PAW DFT on slabs in the DFT code, with no zero-point terms. A learned potential proposed the structures, r²SCAN+rVV10 converged them, and any other method is a single point on those. Where 17 saddles from the same search were set against experiments, mostly for small molecules on silicon and metals, r²SCAN+rVV10's energy from the gas was off by 0.38 eV on average (70% of their mean size), and too low in 16. Against seven measured activation energies of eliminations from silanes, halodisilanes and germanes in the gas, r²SCAN+rVV10 with zero-point terms was off by 0.18 eV on average (8%), and missed our mark on the changes between like reactions (0.28 eV off, or about 100% of their mean size). On those molecules ωB97M-V (7%) and CCSD(T) (5%) met our marks. The highest step of one atom's removal didn't predict the measured activation energies of eight whole etches of Si and SiO₂, and missed our mark. Three of those, all by halogens or their atoms, had a stage for which no path to a stable product was found, and the other five were off by 0.8 eV on average (about 80%). RPBE has no dispersion term, so can put a state that dispersion binds, as it does a large adsorbed molecule, far too high. The methods' agreement is therefore also counted without it."], "members": [{"member": "Si₀.₅Ge₀.₅(100)-(2×1), with one F on each dimer atom; site 1; (*Ge)₂GeF₂; bond to *Ge (a back bond)", "note": "Its own record lists a doubt. A search for the etchant's first reaction there has a record of its own.", "r²SCAN+rVV10": -0.2, "HSE06-D3(BJ)": 0.01, "rev-vdW-DF2": -0.09, "RPBE": 0.24, "ωB97M-V": -0.09}, {"member": "Si₀.₅Ge₀.₅(100)-(2×1), with one F on each dimer atom; site 2; (*Ge)(*Si)SiF₂; bond to *Ge (a back bond)", "note": "Its own record lists a doubt. A search for the etchant's first reaction there has a record of its own.", "r²SCAN+rVV10": -0.23, "HSE06-D3(BJ)": -0.03, "rev-vdW-DF2": -0.14, "RPBE": 0.2}, {"member": "Si₀.₅Ge₀.₅(100)-(2×1), with one F on each dimer atom; site 4; (*Ge)₂SiF₂; bond to *Ge (a back bond)", "note": "Its own record lists a doubt. A search for the etchant's first reaction there has a record of its own.", "r²SCAN+rVV10": -0.23, "HSE06-D3(BJ)": -0.04, "rev-vdW-DF2": -0.14, "RPBE": 0.18}, {"member": "diamond(100)-(2×1), with one F on each dimer atom; site 1; (*C)₂CF₂; bond to *C (a back bond)", "note": "Its own record lists a doubt. A search for the etchant's first reaction there has a record of its own. Earlier steps pressed their atoms into a tight place, and the value includes the relief of any strain there.", "r²SCAN+rVV10": -0.13, "HSE06-D3(BJ)": -0.05, "rev-vdW-DF2": -0.08, "RPBE": 0.08, "ωB97M-V": -0.11}], "agreement": {"margin": 0.03, "all methods but RPBE": {"on_each_member's_sign": {"agree": 2, "disagree": 0, "too_close_to_tell": 2}, "on_each_pair's_order": {"agree": 0, "disagree": 1, "too_close_to_tell": 5}}, "all methods": {"on_each_member's_sign": {"agree": 0, "disagree": 4}, "on_each_pair's_order": {"agree": 0, "disagree": 3, "too_close_to_tell": 3}}, "HSE06-D3(BJ) against r²SCAN+rVV10": {"on_each_member's_sign": {"agree": 2, "disagree": 0, "too_close_to_tell": 2}, "on_each_pair's_order": {"agree": 0, "disagree": 1, "too_close_to_tell": 5}, "mean_difference": 0.17, "mean_absolute_difference_as_percent_of_the_mean_size": 86.1, "mean_absolute_difference_in_changes_between_members_as_percent_of_their_mean_size": 121.2}, "rev-vdW-DF2 against r²SCAN+rVV10": {"on_each_member's_sign": {"agree": 4, "disagree": 0}, "on_each_pair's_order": {"agree": 2, "disagree": 0, "too_close_to_tell": 4}, "mean_difference": 0.085, "mean_absolute_difference_as_percent_of_the_mean_size": 43.0, "mean_absolute_difference_in_changes_between_members_as_percent_of_their_mean_size": 54.5}, "ωB97M-V against r²SCAN+rVV10": {"on_each_member's_sign": {"agree": 2, "disagree": 0}, "on_each_pair's_order": {"agree": 0, "disagree": 0, "too_close_to_tell": 1}, "mean_difference": 0.065, "mean_absolute_difference_as_percent_of_the_mean_size": 39.4, "mean_absolute_difference_in_changes_between_members_as_percent_of_their_mean_size": 128.6}, "RPBE against r²SCAN+rVV10": {"on_each_member's_sign": {"agree": 0, "disagree": 4}, "on_each_pair's_order": {"agree": 0, "disagree": 3, "too_close_to_tell": 3}, "mean_difference": 0.373, "mean_absolute_difference_as_percent_of_the_mean_size": 188.6, "mean_absolute_difference_in_changes_between_members_as_percent_of_their_mean_size": 215.2}}}]}